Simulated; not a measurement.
{"step": "Al(CH3)2* → Al(CH3)* + CH3*", "face": "NiAl(110)", "about": "Part of a network of reactions for the thermal atomic layer deposition of NiAl on itself. The slab was cut from the crystal at rev-vdW-DF2's lattice (a = 2.881 Å), and is 6.2 Å thick, with its lowest 50% of atoms held and Al and Ni outermost. In rev-vdW-DF2 it had the lowest surface energy of 8 endings of 5 low-index faces that aren't polar, each in its smallest cell, at chemical potentials midway between those of the film's equilibria with its two neighbouring solids. In rev-vdW-DF2's tests of this slab with Cl, CO and an adatom, a finer k-mesh than the energies' moved an energy of adsorption by up to 0.02 eV (1.2%), a wider cell (where the site was the same) by 0.01 eV (1.1%), and more held layers by 0.04 eV (2.9%), where the percentages are of those energies' mean size.", "method": "Plane-wave PAW DFT in our DFT code. rev-vdW-DF2 made the structures and vibrations, from starts that learned potentials proposed, and r²SCAN+rVV10, optB88-vdW and RPBE are single points on those structures. optB88-vdW is close kin to rev-vdW-DF2, so their agreement shows little, and RPBE has no dispersion, so it binds large fragments too weakly. A star marks what is adsorbed. Each fragment is alone in its cell on a clean face, where a film that grows is crowded and rough. Energies are electronic, with no zero-point energy unless they say so. The slab is Al32Ni32, with its lowest 32 atoms held, in a cell of 0.94 nm² by 22.5 Å, with a dipole correction. Its k-mesh is 2×2 shifted for structures and 3×3 for energies, which are extrapolated from a Gaussian smearing of 0.2 eV. Each energy had a search for lower electronic states. rev-vdW-DF2's also tested for a magnet, and the other methods have spin only where it found one. Wavenumbers are with the slab held still, so by the reduced mass the stretch of a bond to one of its atoms is too low, by up to about half where that atom is much the lighter. Reactants and products are each at their lowest found, and apart, from runs that aren't among those timed here. Atoms count as bonded within 1.22 times the sum of their covalent radii plus 0.1 Å, and hollows of different stacking aren't told apart.", "search": "The learned potential PET-MAD began 18 scans and 40 guesses with the bonds half made, and refined the lowest, which it also tried at 24 other places. Another learned potential climbed from 32 copies of the lowest tops. DFT tried 2 of the lowest paths, and a lower one may exist. Moves between sites and conformers are taken to be faster than the step. One calculator jumped between all these structures, which is the likely cause of any warning on its trajectory's energy.", "known_errors": ["Against 15 barriers of small molecules on Ru, Rh, Ir and NiAl, derived from measurements (three are those of functionals that match molecular beams, one of them RPBE), the mean absolute error was 0.41 eV (46% of the mean size) in rev-vdW-DF2, 0.50 (55%) in r²SCAN+rVV10, 0.35 (39%) in optB88-vdW and 0.16 (18%) in RPBE. On average rev-vdW-DF2 put the 7 from the gas 0.56 eV (77%) too low, the 5 splittings on the surface 0.29 eV (31%) too low and the 3 recombinations 0.28 eV (22%) too high. In rev-vdW-DF2, 29 differences between them of over 0.2 eV (0.87 on average) were 58% off, and 86% had the right sign. So rev-vdW-DF2 missed our pass mark (0.2 eV and 25%, with differences under 50% off and 85% right in sign). RPBE met it. Trends between faces are barely tested. No measured case had a halogen, a precursor or a large ligand, or was on Mo or a silicide.", "In all 26 whole reactions that were checked against tabulated enthalpies (of metal halides, carbonyls and RuO₄), all four methods put the way from the gaseous precursor to the film too far uphill, by a mean 1.6 to 1.9 eV a molecule (47% to 57% of the mean size). Their spread doesn't show this error, and how it's shared among the steps is unknown.", "A random 162 steps were searched again on PET-MAD alone, about three times as hard and from another seed. In rev-vdW-DF2 its top was over 0.1 eV lower (about 14% of a typical barrier) in 24, and that much higher in 11. Only 10 of the lower ones were converged saddles that lead to the products, and those were at most 0.5 eV lower.", "As a test of the program alone, VASP made r²SCAN+rVV10 single points on the same structures for 1099 steps of smaller fragments without spin. Its barriers differed from our DFT code's by a mean 0.004 eV (0.6% of their mean size), and by at most 0.03."], "outcome": "The top is a saddle that was converged on DFT's forces, with a negative curvature along its mode. DFT relaxations from its two sides gave the structures before and after it. Those could stop at 0.05 eV/Å, so either may be a shelf and no true minimum.", "top_above_the_reactants_eV": {"rev-vdW-DF2": 0.42, "r²SCAN+rVV10": 0.36, "optB88-vdW": 0.45, "RPBE": 0.56, "range": "0.20 eV, 45% of their mean size (0.09 eV without RPBE)"}, "reaction_energy_eV": {"rev-vdW-DF2": 0.25, "r²SCAN+rVV10": 0.08, "optB88-vdW": 0.37, "RPBE": 0.39, "range": "0.31 eV, 114% of their mean size (0.29 eV without RPBE)", "signs": "agree"}, "rates": {"about": "By transition-state theory, at kT/h over the highest in free energy of the top and the two sides, with no tunnelling, diffusion or count of equivalent paths. Where two fragments meet, a constant is per site, and is to be multiplied by both coverages. The adsorbate's atoms vibrate harmonically on a rigid slab, with imaginary modes and those under 50 cm⁻¹ raised to that, which understates the entropy of what is loosely bound.", "°C": [200, 300, 400], "forward": {"rev-vdW-DF2_zero_point_change_to_the_top_eV": -0.01, "rev-vdW-DF2_prefactor_over_the_top_at_300_°C_per_s": "3.7e+11", "log10_rate_constant_per_s": {"rev-vdW-DF2": [7.2, 8.0, 8.5], "r²SCAN+rVV10": [7.8, 8.5, 8.9], "optB88-vdW": [6.8, 7.7, 8.2], "RPBE": [5.7, 6.7, 7.4], "range": [2.1, 1.8, 1.5], "range_without_RPBE": [1.0, 0.8, 0.7]}}, "backward": {"rev-vdW-DF2_zero_point_change_to_the_top_eV": 0.0, "rev-vdW-DF2_prefactor_over_the_top_at_300_°C_per_s": "3.4e+12", "log10_rate_constant_per_s": {"rev-vdW-DF2": [10.7, 11.1, 11.3], "r²SCAN+rVV10": [9.6, 10.1, 10.5], "optB88-vdW": [11.6, 11.8, 11.9], "RPBE": [10.7, 11.0, 11.3], "range": [2.0, 1.7, 1.4], "range_without_RPBE": [2.0, 1.7, 1.4]}}}, "in_rev-vdW-DF2": {"apart": {"Al(CH3)2*": "Al to 2 Al and 2 Ni", "Al(CH3)*": "Al to 2 Al and 2 Ni", "CH3*": "C to 1 Al and 2 Ni"}, "along_the_path": {"before": {"eV_against_the_top_on_the_structures_mesh": -0.42, "parting_Al1–C6_Å": 1.99, "bonded": "Al to 2 Al and 2 Ni"}, "top": {"eV_against_the_top_on_the_structures_mesh": 0.0, "parting_Al1–C6_Å": 3.01, "bonded": "Al to 2 Al and 2 Ni; C to 1 Al"}, "after": {"eV_against_the_top_on_the_structures_mesh": -0.04, "parting_Al1–C6_Å": 3.29, "bonded": "Al to 2 Al and 2 Ni; C to 1 Al and 1 Ni"}}, "at_the_top": {"bonds_to_the_slab_Å": {"Al1–Ni(s)": [2.37, 2.38], "Al1–Al(s)": [2.76, 2.78], "C6–Al(s)": [2.09]}, "own_bonds_Å": {"Al1–C2": 1.96, "C2–H3": 1.1, "C2–H4": 1.1, "C2–H5": 1.1, "C6–H7": 1.1, "C6–H8": 1.12, "C6–H9": 1.1}, "bader_charge_e": 0.22, "bader_charges_e": {"Al1": 1.59, "C2": -0.73, "H3": 0.01, "H4": 0.01, "H5": 0.01, "C6": -0.67, "H7": 0.01, "H8": -0.01, "H9": -0.01}, "work_function_eV": {"clean": 4.89, "with_it": 4.43}, "d_band_centre_of_the_bonded_atoms_when_clean_eV": -1.53, "largest_move_of_a_slab_atom_Å": 0.14, "wavenumbers_cm-1": "72i 67 85 102 118 141 159 236 242 385 555 600 630 632 649 1168 1170 1352 1366 1393 1396 2777 2916 2936 2987 3012 3019", "structure_Å": "Al1 0.00 0.00 1.78; C2 0.11 -0.09 3.73; H3 -0.87 -0.32 4.17; H4 0.46 0.86 4.16; H5 0.81 -0.88 4.03; C6 -2.22 2.02 2.00; H7 -3.01 1.41 2.47; H8 -2.64 3.05 1.95; H9 -1.36 2.10 2.68; Al(s) -1.81 1.24 0.11; Al(s) 1.68 -1.22 -0.06; Ni(s) 0.78 1.14 -0.16; Ni(s) -0.86 -1.12 -0.12"}}, "run_times": ["a search for a fragment's poses with the learned potential PET-MAD (73 atoms): 445 s on 16 vCPUs (AMD EPYC).", "a search for a step's saddles with the learned potential PET-MAD (73 atoms): 793 s on 16 vCPUs (AMD EPYC).", "rev-vdW-DF2 search for a saddle and its ends in our DFT code, with the learned potential PET-MAD choosing the steps (73 atoms): 588 s on 16 vCPUs (AMD EPYC).", "rev-vdW-DF2 relaxation of a slab in our DFT code (64 atoms): 23 s on 16 vCPUs (AMD EPYC).", "rev-vdW-DF2 single point on a slab in our DFT code, with a search for lower electronic states, 3 runs (64 to 73 atoms): 11 to 199 s each on 16 vCPUs (AMD EPYC).", "r²SCAN+rVV10 single point on a slab in our DFT code, with a search for lower electronic states, 2 runs (64 to 73 atoms): 71 to 118 s each on 16 vCPUs (AMD EPYC).", "optB88-vdW single point on a slab in our DFT code, with a search for lower electronic states, 2 runs (64 to 73 atoms): 18 to 42 s each on 16 vCPUs (AMD EPYC).", "RPBE single point on a slab in our DFT code, with a search for lower electronic states, 2 runs (64 to 73 atoms): 17 to 42 s each on 16 vCPUs (AMD EPYC).", "searches for saddles and their ends with a learned potential, and not DFT (73 atoms): 22 s on one shared H100.", "rev-vdW-DF2 force constants of an adsorbate by finite differences in our DFT code, 2 runs (73 atoms): 295 to 411 s each on 16 vCPUs (AMD EPYC)."]}